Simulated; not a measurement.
{"formula": "Ni7Rh", "space_group": "Fm-3m", "property": "relaxed structure and formation energy", "method": {"name": "r²SCAN", "program": "dft", "known_error": "On magnetic metals in our tests, it missed measured formation enthalpies by 0.08 eV per atom and volumes by 2% on average. Its competing phases and elements may have used one too. Put on one zero, their energies agreed within 0.13 meV per atom in nine of ten, but about one magnetic run in fifty ended in another state."}, "notes": ["A learned potential took the relaxation's first steps, and DFT finished it. No distortion of lower symmetry was looked for, except any that an order of spins or orbitals brings, so the crystal may be unstable against one.", "The hull is built from a list of measured and predicted phases of these elements, in the same method. Most of those were relaxed by a learned potential and then loosely by DFT, which in a few left the potential's cell as it was.", "In our tests the cohesive energies of 22 transition metals missed by 0.4 eV per atom on average, and a compound carries its elements' errors in proportion.", "The states at the Fermi level are averaged over about 0.1 eV.", "A label such as Ni1 counts that element's sites, in the structure's order.", "The formation energy is relative to ferromagnetic fcc Ni and fcc Rh.", "Our list of phases has no other structure of this formula, so none was compared.", "r²SCAN can give a metal moments that are too large, or that the real one lacks, and can choose the wrong order."], "values": {"formation_energy_eV_per_atom": 0.013, "energy_above_hull_meV_per_atom": 14, "cohesive_energy_eV_per_atom": 4.74, "band_gap_eV": 0.0, "states_at_fermi_level_per_eV_per_atom": 1.19, "unenhanced_sommerfeld_coefficient_mJ_per_K2_per_mol_of_atoms": 2.8, "density_g_per_cm3": 9.64, "volume_Å3_per_atom": 11.07, "magnetic_order": "ferromagnetic", "kind_of_order_is_decided_in_this_method": true, "net_moment_μB_per_formula_unit": 6.2, "dimensions_of_bonding": 3, "is_polar": false, "nearest_neighbours_Å": {"Ni–Ni": 2.5, "Ni–Rh": 2.5}, "neighbours": {"Ni1": "12 Ni at 2.50 Å [cuboctahedron]", "Ni2": "10 Ni at 2.50 Å and 2 Rh at 2.50 Å [cuboctahedron]", "Rh": "12 Ni at 2.50 Å [cuboctahedron]"}, "lowest_mixture_of_other_formulas": [{"formula": "Ni4Rh", "space_group": "I4/m", "share_of_atoms": 0.625, "formation_energy_eV_per_atom": -0.002, "structure_is_from": "Alexandria"}, {"formula": "Ni", "share_of_atoms": 0.375}], "energy_above_that_mixture_meV_per_atom": 14}, "structure": {"cell": {"a": 7.075}, "sites": [["Ni", "4a", 0, 0, 0], ["Ni", "24d", 0, 0.25, 0.25], ["Rh", "4b", 0.5, 0.5, 0.5]], "relaxed_in": "r²SCAN", "before_relaxation": {"source": "a calculated one from the Alexandria database", "space_group": "Fm-3m", "cell": {"a": 7.156}, "sites": [["Ni", "4a", 0, 0, 0], ["Ni", "24d", 0, 0.25, 0.25], ["Rh", "4b", 0.5, 0.5, 0.5]]}}, "notes_on_the_results": {"notes": ["The relaxed crystal is itself among the listed phases, one from Alexandria."]}, "run_times": {"relaxation_and_ground_state": ["The learned potential PET-OMat, first guess at the structure, which DFT may not use (8 atoms): 11 s on 4 vCPUs (AMD EPYC).", "r²SCAN single point, 5 runs: from 6 s (8 atoms, 5×5×5 k-mesh, spin-polarised) to 35 s (16 atoms, 256 k-points, spin-polarised, light settings) on 4 vCPUs, summing to 72 s.", "r²SCAN single point, 2 runs (16 atoms, spin-polarised): 13 s (256 k-points, light settings) and 30 s (500 k-points) on 16 vCPUs (AMD EPYC).", "r²SCAN relaxation (8 atoms, 432 k-points, spin-polarised, 5 steps): 15 s on 4 vCPUs (AMD EPYC).", "r²SCAN relaxation (16 atoms, 256 k-points, spin-polarised, 5 steps): 27 s on 16 vCPUs (AMD EPYC).", "r²SCAN single point, 6 runs (8 atoms, 8×8×8 k-mesh, spin-polarised, light settings): 15 s to 4.1 min each on 4 vCPUs, summing to 8.3 min.", "r²SCAN single point (8 atoms, 8×8×8 k-mesh, spin-polarised, light settings): 86 s on 16 vCPUs (AMD EPYC).", "r²SCAN single point with band energies (8 atoms, 1,024 k-points, bands at 96 k-points, spin-polarised): 21 s on 4 vCPUs (AMD EPYC).", "Together these used 83 vCPU-minutes."]}}